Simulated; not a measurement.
{"formula": "Sc2MnRu3", "space_group": "P6_3/mmc", "property": "Bader charges", "method": {"name": "r²SCAN, with Bader's analysis of the density", "program": "our DFT code", "known_error": "In our tests on over 100 crystals, our DFT code's and VASP's mean charges of an element differed by 0.01 e in the median, and by about 0.3 e at most, in perchlorates, where our DFT code's match a calculation with all the electrons."}, "notes": ["A Bader charge is not an oxidation state: in a salt it's usually smaller, and in an alloy it also counts how the atoms share the space.", "Our own script averages the atoms' charges, and gives any maximum of the density on a bond between two like atoms of a non-metal or metalloid to those atoms.", "Electrons between the atoms, as in an electride, count as an atom's unless the density has a maximum there.", "The remaining notes are on the crystal's structure and ground state.", "r²SCAN can give a metal moments that are too large, or that the real one lacks, and can choose the wrong order."], "caution": "The crystal's structure or ground state is in some doubt; see the notes after the results.", "values": {"mean_charges_e": {"Sc": 1.55, "Mn": 0.21, "Ru": -1.11}, "mean_basin_volumes_Å3": {"Sc": 10.9, "Mn": 13.4, "Ru": 20.4}}, "structure": {"cell": {"a": 5.209, "c": 8.196}, "sites": [["Sc", "4f", "1/3", "2/3", 0.068], ["Mn", "2a", 0, 0, 0], ["Ru", "6h", 0.8281, 0.6562, 0.25]], "relaxed_in": "r²SCAN", "starting_structure": "a calculated one from the Alexandria database"}, "ground_state": {"method": "r²SCAN", "program": "our DFT code", "energy_above_hull_meV_per_atom": 19, "magnetic_order": "antiferromagnetic"}, "notes_on_the_results": {"notes": ["The remaining notes are on the crystal's structure and ground state.", "A non-collinear magnetic order, of which none was calculated, is likely to be lower.", "In its magnetic order, a distortion shifts atoms by up to 0.02 Å, which is averaged out in the structure that is given."]}, "run_times": {"this_property": ["Our DFT code, r²SCAN single point with Bader charges (24 atoms, 224 k-points, spin-polarised): 1.7 min on 16 vCPUs (AMD EPYC)."]}}